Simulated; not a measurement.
{"formula": "Pd7SnP2", "space_group": "I4/mmm", "property": "Bader charges", "method": {"name": "r²SCAN, with Bader's analysis of the density", "program": "our DFT code", "known_error": "In our tests on over 100 crystals, our DFT code's and VASP's mean charges of an element differed by 0.01 e in the median, and by about 0.3 e at most, in perchlorates, where our DFT code's match a calculation with all the electrons."}, "notes": ["Sites are numbered by element in the order of the structure's list, and are given only where an element's atoms differ by 0.05 e or more.", "A Bader charge is not an oxidation state: in a salt it's usually smaller, and in an alloy it also counts how the atoms share the space.", "Our own script averages the atoms' charges, and gives any maximum of the density on a bond between two like atoms of a non-metal or metalloid to those atoms.", "Electrons between the atoms, as in an electride, count as an atom's unless the density has a maximum there.", "The values leave out spin–orbit coupling."], "values": {"mean_charges_e": {"Pd": -0.12, "Sn": 0.8, "P": 0.01}, "charges_of_unlike_sites_e": {"Pd1": -0.34, "Pd2": 0.05, "Pd3": -0.14}, "mean_basin_volumes_Å3": {"Pd": 16.2, "Sn": 16.1, "P": 12.9}}, "structure": {"cell": {"a": 3.986, "c": 19.543}, "sites": [["Pd", "2a", 0, 0, 0], ["Pd", "4d", 0, 0.5, 0.25], ["Pd", "8g", 0, 0.5, 0.1061], ["Sn", "2b", 0, 0, 0.5], ["P", "4e", 0, 0, 0.1737]], "relaxed_in": "r²SCAN", "starting_structure": "a calculated one from the Alexandria database"}, "ground_state": {"method": "r²SCAN", "program": "our DFT code", "energy_above_hull_meV_per_atom": 16, "magnetic_order": "none"}, "run_times": {"this_property": ["Our DFT code, r²SCAN single point with Bader charges (10 atoms, 675 k-points): 19 s on 4 vCPUs (AMD EPYC)."]}}